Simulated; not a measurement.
{"formula": "BaY2Te4", "space_group": "Pnma", "property": "point defect", "of": {"defect": "I on Te's site", "site": ["Te", "4c", 0.3723, 0.25, 0.5292]}, "method": {"name": "r²SCAN+rVV10 supercell at one k-point, searched from several starting structures in PBEsol, corrected for its size, and set against HSE06's band edges", "program": "VASP 6.6.1, with our DFT code for the band edges and the permittivity, and pydefect 0.10.1 for the correction"}, "notes": ["Charges from +1 to −1 were calculated, in a supercell of 84 atoms whose images lie 13.4 Å apart. There, at one mean-value k-point, away from Γ, VASP relaxed twelve defect structures with PBEsol, and then, with r²SCAN+rVV10, the best at each charge that the defect held. A relaxation stops, often at its first step in the second functional, once it is predicted to gain under 4 meV more in the first or 8 meV in the second, and that gain is counted. One that runs out of steps may have up to 50 meV left. The size correction (after Kumagai and Oba) uses a static permittivity of 14.2 to 15.8 by axis. Of three sites it is on the one that is lowest at a charge of +1, by 0.03 and 0.05 eV in PBEsol. Its other charges were started only there, and on another site its levels may differ. Of the four sites that Te has, only three were calculated.", "Only the nearest neighbours are listed, so longer bonds may be left out.", "The remaining notes are on the crystal's structure and ground state.", "Without spin–orbit coupling, a narrow gap in r²SCAN+rVV10 of a compound of Sb, Te, Hg or Tl can be too wide as well as too narrow.", "With spin–orbit coupling a gap in r²SCAN+rVV10 is usually too narrow, so it needn't be nearer the real one than the gap without."], "caution": "Some of these results are doubtful; see the notes after them.", "values": {"host_band_gap_eV": 1.41, "stable_charges": [1, 0], "transition_levels": [{"charges": "+1/0", "above_valence_band_eV": 1.38, "below_conduction_band_eV": 0.03, "kind": "shallow donor"}], "formation_energy_with_fermi_level_at_valence_band_top_eV": {"+1": -0.94, "0": 0.44}, "formation_energy_with_fermi_level_in_mid_gap_eV": -0.23, "growth_for_these_energies": {"favours_the_defect": "most", "chemical_potentials_from_elements_at_0_K_eV": {"I": -2.2, "Te": -2.34}, "in_equilibrium_with": ["solid BaTe from the Materials Project", "solid BaI₂ from the Materials Project", "solid Y₅Te₆ from Alexandria"]}}, "structure": {"cell": {"a": 13.708, "b": 4.458, "c": 16.193}, "sites": [["Ba", "4c", 0.2385, 0.25, 0.1695], ["Y", "4c", 0.059, 0.25, 0.3906], ["Y", "4c", 0.0815, 0.25, 0.9036], ["Te", "4c", 0.0914, 0.25, 0.5765], ["Te", "4c", 0.2956, 0.25, 0.8387], ["Te", "4c", 0.3723, 0.25, 0.5292], ["Te", "4c", 0.4726, 0.25, 0.284]], "relaxed_in": "r²SCAN+rVV10", "starting_structure": "a measured one from the Crystallography Open Database"}, "ground_state": {"method": "r²SCAN+rVV10", "program": "our DFT code", "energy_above_hull_meV_per_atom": 0, "magnetic_order": "none"}, "notes_on_the_results": {"notes": ["Aligned by the mean electrostatic potential, HSE06's valence-band top lies 0.22 eV below r²SCAN+rVV10's, and its conduction-band bottom 0.11 eV above r²SCAN+rVV10's, whose gap is 1.08 eV with the supercell's settings. These values leave out spin–orbit coupling, which narrows the ground state's gap by 0.20 eV. Unless it is said below, a deep level stays put while those edges move, so its depth changes by that edge's shift.", "The level (+1/0) is shallow: no deeper state of its electron was found by a search that began in PBEsol, and a hydrogen-like model with a calculated band mass of 0.44 free-electron masses binds it by roughly 0.027 eV.", "At a charge of +1, it has 3 Y at 3.20 to 3.24 Å and 2 Ba at 3.66 Å, where Te had 3 Y at 3.08 Å and 2 Ba at 3.53 Å.", "At a charge of −1 the extra electrons spread widely from each of the search's usual starting structures that settled in PBEsol, whose conduction band lies too low. So four distorted starting structures were relaxed again at a k-point where that band lies 0.46 eV higher. None gave a settled structure with those electrons localised in the gap. A DX centre isn't ruled out.", "I₂ is taken as no richer than at 1000 K and 1 bar, and all else is at 0 K. With the Fermi level less than 0.94 eV above the valence-band top its energy is below zero, so it would form until it had pushed the Fermi level back.", "The remaining notes are on the crystal's structure and ground state.", "The ground state's band edges weren't searched for again with spin–orbit coupling, so its gap with that may be too wide."], "on_the_method": {"known_error": "Twenty donors' levels were 0.15 eV from measured ones on average, but the seven deeper than 0.1 eV were 0.4 off and the worst 1.4; formation energies were 0.5 eV off for Schottky and Frenkel pairs, nearly all in halides, and a like calculation of neutral oxygen vacancies was 0.8 eV off."}}, "run_times": {"this_property": ["Our DFT code, r²SCAN single point (28 atoms, 12 k-points): 37 s on 4 vCPUs (AMD EPYC).", "Our DFT code, r²SCAN single point (28 atoms, 60 k-points): 29 s on 16 vCPUs (AMD EPYC).", "Our DFT code, r²SCAN single point with band energies, 2 runs (28 atoms, 12 k-points): 16 s (bands at 7 k-points) and 62 s (bands at 76 k-points) on 16 vCPUs (AMD EPYC).", "Our DFT code, HSE06 single point with band energies (28 atoms, 6 k-points, bands at 2 k-points): 6.2 min on 32 vCPUs (Intel Xeon).", "Our DFT code, r²SCAN single point with band energies (28 atoms, 24 k-points, bands at 4 k-points): 62 s on 4 vCPUs (Intel Xeon Platinum 8259CL).", "Our DFT code, r²SCAN DFPT Γ-point phonons, permittivity and Born charges with their ground state (28 atoms, 24 k-points, further k-points of its own for the field's response): 13 s on one H100 GPU.", "pydefect, finite-size charge corrections, 11 runs: 2 to 3 s each on 4 vCPUs (AMD EPYC), summing to 31 s.", "Its runs, timed or not, include those on the perfect crystal, and any on an element, but not those behind its hull of competing phases."]}}